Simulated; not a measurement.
{"formula": "C16H11N3", "space_group": "P-1", "property": "spin–orbit splittings at the band edges", "method": {"name": "r²SCAN with spin–orbit coupling", "program": "dft", "known_error": "In our tests on 11 semiconductors with no atom heavier than tellurium, r²SCAN's split-off energies were typically 5% under the measured ones (in Carrier and Wei, arXiv:cond-mat/0403409), while its gaps are usually too narrow, and its spin splittings have had only one test against measurement (Sakano et al., arXiv:1205.3005)."}, "notes": ["The bands, and so the gap, were made self-consistent with spin–orbit coupling, with no atom moved.", "The crystal has an inversion, which with time reversal keeps every level twofold, so no band's spins are split.", "Coordinates of k are in the reciprocal axes of the conventional cell.", "The remaining notes are on the crystal's structure and ground state.", "In a crystal of molecules, the gap in r²SCAN+rVV10 was typically 35 to 45% narrower than by G₀W₀ in our tests."], "values": {"r²SCAN_gap_without_the_coupling_eV": 3.18, "r²SCAN_gap_with_the_coupling_eV": 3.18, "valence_top_at": "zone-boundary point k = (0, 0.5, 0)", "conduction_bottom_at": "near k = (0.21, 0.17, 0.13)", "valence_spin_splitting_meV": 0, "valence_spin_splitting_coefficient_α_eV_Å": 0, "conduction_spin_splitting_meV": 0, "conduction_spin_splitting_coefficient_α_eV_Å": 0}, "structure": {"cell": {"a": 6.925, "b": 9.443, "c": 9.881, "alpha": 112.56, "beta": 91.21, "gamma": 91.01}, "sites": [["C", "2i", -0.0018, 0.2115, 0.0227], ["C", "2i", 0.0382, 0.2966, 0.9385], ["C", "2i", 0.1074, 0.3352, 0.5734], ["C", "2i", 0.1429, 0.1852, 0.1092], ["C", "2i", 0.1428, 0.4915, 0.6411], ["C", "2i", 0.2246, 0.3561, 0.9418], ["C", "2i", 0.2271, 0.0755, 0.4604], ["C", "2i", 0.2624, 0.2353, 0.5396], ["C", "2i", 0.3058, 0.9349, 0.7389], ["C", "2i", 0.3304, 0.2438, 0.1123], ["C", "2i", 0.3324, 0.5497, 0.6742], ["C", "2i", 0.3699, 0.33, 0.0275], ["C", "2i", 0.452, 0.2934, 0.5782], ["C", "2i", 0.4827, 0.9462, 0.8143], ["C", "2i", 0.4834, 0.1997, 0.1913], ["C", "2i", 0.4869, 0.4502, 0.6441], ["H", "2i", 0.0384, 0.7109, 0.457], ["H", "2i", 0.0735, 0.6852, 0.1311], ["H", "2i", 0.0256, 0.5708, 0.6664], ["H", "2i", 0.1104, 0.1195, 0.1753], ["H", "2i", 0.146, 0.8357, 0.9784], ["H", "2i", 0.2269, 1.0239, 0.7205], ["H", "2i", 0.2568, 0.4209, 0.8748], ["H", "2i", 0.3659, 0.505, 0.3324], ["H", "2i", 0.4284, 0.7839, 0.4468], ["H", "2i", 0.4278, 0.9529, 0.1298], ["H", "2i", 0.484, 0.6273, 0.9741], ["N", "2i", 0.1981, 0.9459, 0.3933], ["N", "2i", 0.2334, 0.7927, 0.6868], ["N", "2i", 0.3626, 0.71, 0.7298]], "relaxed_in": "r²SCAN+rVV10", "starting_structure": "a measured one from the Crystallography Open Database"}, "ground_state": {"method": "r²SCAN+rVV10", "program": "dft", "energy_above_hull_meV_per_atom": 249, "magnetic_order": "none"}, "notes_on_the_results": {"notes": ["Without the coupling, neither edge is a threefold level that lies clear of the other bands, so no split-off energy is given.", "The remaining notes are on the crystal's structure and ground state.", "Its volume ends 9% smaller than in the measured structure from which it began. The calculation leaves out thermal and zero-point expansion."]}, "run_times": {"this_property": ["r²SCAN single point, 2 runs (60 atoms): 12 s (24 k-points) and 27 s (72 k-points) on 16 vCPUs (Intel Xeon).", "r²SCAN single point with band energies, 2 runs (60 atoms, 24 k-points): 29 s (bands at 23 k-points) and 32 s (bands at 78 k-points) on 16 vCPUs (Intel Xeon).", "r²SCAN+SOC single point with band energies (60 atoms, 24 k-points, with a search for the band edges over many further k-points): 20 s on 16 vCPUs (AMD EPYC).", "Together these used 32 vCPU-minutes."]}}